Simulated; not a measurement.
{"formula": "Ac2H2SeS", "space_group": "P-3m1", "property": "band gap", "method": {"name": "HSE06, without phonons or spin–orbit coupling, but for the values that name the coupling", "program": "dft", "known_error": "In our tests on 150 semiconductors to which it gave 1 to 4 eV, HSE06 missed the measured gap by 0.3 eV on average, and was up to about 1 eV too narrow in ionic ones."}, "notes": ["The change that spin–orbit coupling makes to the gap is from HSE06 made self-consistent with it."], "values": {"band_gap_eV": 3.27, "gap_type": "indirect", "valence_top_at": "A", "conduction_bottom_at": "Γ", "least_direct_gap_eV": 3.38, "least_direct_gap_at": "Γ", "band_gap_with_spin_orbit_eV": 3.23, "least_direct_gap_with_spin_orbit_eV": 3.34}, "structure": {"cell": {"a": 4.267, "c": 8.074}, "sites": [["Ac", "2d", "1/3", "2/3", 0.2589], ["H", "2d", "1/3", "2/3", 0.7398], ["Se", "1a", 0, 0, 0], ["S", "1b", 0, 0, 0.5]], "relaxed_in": "r²SCAN", "starting_structure": "a calculated one from the Alexandria database"}, "ground_state": {"method": "r²SCAN", "program": "dft", "energy_above_hull_meV_per_atom": 1, "band_gap_eV": 2.91, "band_gap_with_spin_orbit_eV": 2.85, "magnetic_order": "none"}, "run_times": {"this_property": ["HSE06 single point with band energies, 2 runs (6 atoms): 9 s (36 k-points, bands at 1 k-point) and 12 s (81 k-points, bands at 6 k-points) on 16 vCPUs.", "HSE06+SOC single point with band energies (6 atoms, 36 k-points, bands at 1 k-point): 2.3 min on 32 vCPUs (Intel Xeon).", "Together these used 80 vCPU-minutes."]}}